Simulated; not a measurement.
{"formula": "Cu6CoSnS8", "space_group": "F-43m", "property": "electric field gradients and quadrupole couplings", "method": {"name": "r²SCAN", "program": "dft", "known_error": "In our tests on 74 crystals, none a known magnet or with a U, 83 quadrupole couplings lay typically 10% from the measured ones, but small ones can be far off, and in four salts with nearly degenerate d orbitals Fe's Mössbauer splittings were mostly 1.6 to 3 times too large."}, "notes": ["The gradients are for atoms at rest. Vzz is the tensor's principal value of largest size. A coupling is the size of eQVzz/h, for the isotope's tabulated quadrupole moment Q (Stone, IAEA, INDC(NDS)-0833, 2021). A site's number counts its element's sites in the structure's order.", "Spin–orbit coupling is left out, which can move the gradients at and beside Sn. In our tests it moved some heavy elements' by next to nothing, and Bi's in Bi₂Se₃ by over half.", "The gradients are those of the magnetic state, whose order, uneven filling of the orbitals or slight distortion can give a site a gradient or an asymmetry that the structure's symmetry forbids. Where it makes a site's atoms differ, the largest is given. An NQR line leaves out the hyperfine field of that order, which would split it.", "The remaining notes are on the crystal's structure and ground state.", "Without a U, r²SCAN can turn an insulating sulfide or selenide with moments into a metal, as r²SCAN did GaV₄S₈ in our tests, though most such metals had no gap in HSE06 either.", "r²SCAN can give a metal moments that are too large, or that the real one lacks, and can choose the wrong order."], "caution": "Some of these results are doubtful; see the notes after them.", "values": {"sites": {"Cu": {"Vzz_1e21_V_per_m2": -0.65, "asymmetry": 0.58, "Vzz_axis": "along ⟨110⟩", "isotope": "63Cu", "quadrupole_coupling_size_MHz": 3.44, "highest_NQR_line_MHz": 1.81}, "Co": {"Vzz_1e21_V_per_m2": 0.0}, "Sn": {"Vzz_1e21_V_per_m2": 0.0}, "S1": {"Vzz_1e21_V_per_m2": 1.03, "asymmetry": 0.0, "isotope": "33S", "quadrupole_coupling_size_MHz": 1.73, "highest_NQR_line_MHz": 0.863}, "S2": {"Vzz_1e21_V_per_m2": 9.44, "asymmetry": 0.0, "isotope": "33S", "quadrupole_coupling_size_MHz": 15.8, "highest_NQR_line_MHz": 7.92}}}, "structure": {"cell": {"a": 10.523}, "sites": [["Cu", "24f", 0.2425, 0, 0], ["Co", "4c", 0.25, 0.25, 0.25], ["Sn", "4d", 0.75, 0.75, 0.75], ["S", "16e", 0.1277, 0.1277, 0.1277], ["S", "16e", 0.6178, 0.6178, 0.6178]], "relaxed_in": "r²SCAN", "starting_structure": "a calculated one, made by putting other elements into a structure from the Materials Project or the Crystallography Open Database and relaxing it with the learned potential PET-OMat"}, "ground_state": {"method": "r²SCAN", "program": "dft", "energy_above_hull_meV_per_atom": 29, "magnetic_order": "ferromagnetic"}, "notes_on_the_results": {"notes": ["By Löwdin's projections, Cu's d orbitals hold 9.65 electrons, and dxy + dx²−y² − (dxz + dyz)/2 − dz² is −0.04, with z along the axis of Vzz. These counts move charge from anions to cations, so they compare only between sites with like neighbours, and to about 0.03 electron. A positive imbalance makes Vzz more positive, but uneven p orbitals, which aren't counted, often outweigh it.", "At S1 and S2, a coarser mesh of k-points may change the gradient by up to a quarter, or by 0.04 × 10²¹ V/m² where it is small."]}, "run_times": {"this_property": ["r²SCAN single point with electric field gradients, 2 runs (16 atoms, spin-polarised): 40 s (7×7×7 k-mesh) and 60 s (9×9×9 k-mesh) on 16 vCPUs (AMD EPYC).", "r²SCAN single point (16 atoms, 1,024 k-points, spin-polarised): 84 s on 16 vCPUs (AMD EPYC).", "Together these used 49 vCPU-minutes."]}}